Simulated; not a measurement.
{"formula": "C4H14O6P2Sn", "space_group": "P2_1/c", "property": "Seebeck coefficient against doping and temperature", "of": {"carriers": "holes"}, "method": {"name": "Boltzmann equation at a constant relaxation time, on HSE06's bands with spin–orbit coupling, as our own script fitted them to its levels and r²SCAN's", "program": "The DFT code and BoltzTraP2 26.3.1", "known_error": "In our only tests with gaps over 1 eV in r²SCAN, on three oxides and TiCoSb, whose gaps reach 2.2 eV, it fell short of all 14 measured coefficients, typically by a third. Our checks add no k-points between the lines that a note describes, so a value can occasionally be off by several times what they show, above all where many bands cross near an edge, as in a supercell."}, "notes": ["Each mass is that of one parabolic band with as many holes and the same conductivity or Seebeck coefficient.", "While one sign of carrier conducts, the coefficient depends on how the relaxation time changes with energy, and not on its length. The second set of values has scattering in proportion to the density of states, which in doped crystals missed measurements by more, nearly always falling short, and sometimes had the wrong sign.", "The highest power factor is sought among the dopings of 10¹⁷ to 10²¹ per cm³ that give the coefficient the carriers' own sign, and leave the Fermi level within 0.5 eV of the gap.", "Doping only moves the Fermi level in the static crystal's bands, which is crude at 10²¹ per cm³. Phonon drag and polarons are left out, and whether the crystal can be so doped or so heated isn't calculated.", "The remaining notes are on the crystal's structure and ground state.", "The gap in r²SCAN+rVV10 is typically 20 to 30% too narrow, by our tests."], "caution": "Some of these results are doubtful; see the notes after them.", "structure": {"cell": {"a": 5.157, "b": 16.126, "c": 7.79, "beta": 127.22}, "sites": [["Sn", "2a", 0, 0, 0], ["H", "4e", 0.1258, 0.209, 0.7978], ["H", "4e", 0.1425, 0.6065, 0.0237], ["H", "4e", 0.2829, 0.1904, 0.3112], ["H", "4e", 0.2486, 0.2243, 0.5151], ["H", "4e", 0.255, 0.6489, 0.6775], ["H", "4e", 0.4393, 0.5708, 0.883], ["H", "4e", 0.4399, 0.0823, 0.7866], ["C", "4e", 0.1389, 0.2266, 0.3439], ["C", "4e", 0.3565, 0.5866, 0.7211], ["P", "4e", 0.2527, 0.6046, 0.2384], ["O", "4e", 0.0454, 0.5416, 0.2479], ["O", "4e", 0.1914, 0.6959, 0.2835], ["O", "4e", 0.3831, 0.0942, 0.1109]], "relaxed_in": "r²SCAN+rVV10", "starting_structure": "a measured one from the Crystallography Open Database"}, "values": {"net_doping_per_cm3": [1e+18, 1e+19, 1e+20, 1e+21], "seebeck_coefficient_microvolt_per_K": {"300 K": [718, 519, 320, 121], "600 K": [757, 559, 360, 157], "900 K": [775, 576, 377, 174]}, "seebeck_coefficient_with_scattering_by_density_of_states_microvolt_per_K": {"300 K": [716, 517, 319, 126], "600 K": [763, 564, 365, 164], "900 K": [778, 580, 381, 176]}, "seebeck_coefficient_by_axis_microvolt_per_K": {"best conducting": {"300 K": [722, 523, 325, 127], "600 K": [760, 562, 363, 159], "900 K": [775, 577, 378, 173]}, "second": {"300 K": [685, 486, 286, 71], "600 K": [725, 527, 328, 127], "900 K": [761, 563, 364, 168]}, "third": {"300 K": [null, null, null, null], "600 K": [null, null, null, null], "900 K": [null, null, null, null]}}, "conductivity_over_relaxation_time_1e18_per_ohm_m_s": {"300 K": [0.0044, 0.044, 0.43, 3.9], "600 K": [0.0033, 0.033, 0.33, 3.0], "900 K": [0.0026, 0.026, 0.26, 2.3]}, "conductivity_over_relaxation_time_by_axis_1e18_per_ohm_m_s": {"best conducting": {"300 K": [0.011, 0.11, 1.1, 10], "600 K": [0.0089, 0.089, 0.88, 8.1], "900 K": [0.0069, 0.069, 0.69, 6.3]}, "second": {"300 K": [0.0016, 0.016, 0.16, 1.2], "600 K": [0.00093, 0.0093, 0.091, 0.71], "900 K": [0.00065, 0.0065, 0.064, 0.54]}, "third": {"300 K": [null, null, null, null], "600 K": [null, null, null, null], "900 K": [null, null, null, null]}}, "fermi_level_below_the_valence_band_top_eV": {"300 K": [-0.17, -0.11, -0.05, 0.03], "600 K": [-0.38, -0.26, -0.14, 0.0], "900 K": [-0.6, -0.42, -0.24, -0.04]}, "conductivity_mass_in_electron_masses": {"300 K": [6.4, 6.4, 6.5, 7.3], "600 K": [8.4, 8.4, 8.5, 9.4], "900 K": [11, 11, 11, 12]}, "seebeck_mass_in_electron_masses": {"300 K": [5.7, 5.7, 5.6, 4.5], "600 K": [3.9, 3.9, 3.8, 3.3], "900 K": [2.9, 2.9, 2.9, 2.5]}, "highest_power_factor_over_relaxation_time_1e10_W_per_m_K2_s": {"300 K": 6.8, "600 K": 7.8, "900 K": 7.2}, "doping_at_that_power_factor_per_cm3": {"300 K": 5e+20, "600 K": 7e+20, "900 K": 8e+20}, "seebeck_coefficient_at_that_power_factor_microvolt_per_K": {"300 K": 184, "600 K": 195, "900 K": 198}, "gap_of_these_bands_eV": 7.1}, "ground_state": {"method": "r²SCAN+rVV10", "program": "dft", "energy_above_hull_meV_per_atom": 133, "magnetic_order": "none"}, "notes_on_the_results": {"notes": ["The holes are so heavy that they may hop rather than move in bands, which the calculation assumes.", "The bands are r²SCAN's, corrected by a fit to HSE06's own levels at 36 k-points. Near the edges the fit misses a point that is left out of it by about 1 meV, on average.", "The bands have a gap of 7.10 eV, against a gap of 6.17 eV in r²SCAN with spin–orbit coupling.", "The sums count the calculated bands' states within 1.2 eV of the band edges, with BoltzTraP2's limit on the Fermi function's argument (fd._FD_XMAX) set to 60. For the second set, our script finds the mean squared velocity at each energy in bins of 0.005 meV, on up to eight randomly shifted k-meshes.", "BoltzTraP2 interpolated the bands from 738 k-points that symmetry leaves distinct, and misses further points near the edges by about 1 meV. The crystal's lattice planes lie up to 16.1 Å apart, so each k-point near a band edge was put on a line of 16 across the zone, at right angles to those planes. As a check, the sums were repeated with lines of half as many, and with a Fourier series that is smoother from one line to the next, each time with other random shifts. That changes the given tables of Seebeck coefficients and conductivities by 4% or less, with a coefficient's size taken as at least 86 μV/K and at most 500. Any that it changes by over 5%, or doesn't give, is null, as is an axis's coefficient wherever its conductivity is. So is any mass or power factor that rests on one, or itself changes by over 10%, or whose best doping isn't settled.", "The values without an axis are for grains of all orientations side by side. In so low a symmetry the axes are the conductivity's principal ones, which are found anew at each doping and temperature. It can conduct under 5% as well along the third as it does at best, so the coefficient there is of little use.", "The remaining notes are on the crystal's structure and ground state.", "Its volume ends 7% smaller than in the measured structure from which it began. The calculation leaves out thermal and zero-point expansion."]}, "run_times": {"this_property": ["r²SCAN single point, 2 runs (54 atoms): 8 s (18 k-points) and 16 s (80 k-points) on 16 vCPUs (AMD EPYC).", "r²SCAN single point with band energies, 3 runs (54 atoms, 18 k-points): from 12 s (bands at 25 k-points) to 18 s (bands at 47 k-points) on 16 vCPUs (AMD EPYC), summing to 48 s.", "r²SCAN+SOC single point with band energies, 7 runs (54 atoms, 18 k-points): from 24 s (bands at 6 k-points) to 91 s (bands at 77 k-points) on 16 vCPUs (Intel Xeon), summing to 6.3 min.", "Gaussian-process model of a hybrid's correction to the bands, 3 runs: 2 s each on 4 vCPUs, summing to 6 s.", "HSE06+SOC single point with band energies, 4 runs (54 atoms, 10 k-points, light settings): from 67 s (bands at 6 k-points) to 5.1 min (bands at 9 k-points) on 32 vCPUs, summing to 11 min.", "r²SCAN+SOC single point with band energies, 7 runs (54 atoms, 18 k-points): from 2.8 min (bands at 81 k-points) to 4.4 min (bands at 80 k-points) on 16 vCPUs (Intel Xeon), summing to 23 min.", "BoltzTraP2, band interpolation and Boltzmann transport, 3 runs (54 atoms, 18 bands): from 33 s (398 irreducible k-points) to 60 s (738 irreducible k-points) on 4 vCPUs (Intel Xeon), summing to 2.5 min.", "Together these used 14 vCPU-hours."]}}